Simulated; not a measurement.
{"formula": "HgGeSe", "space_group": "P2_1/m", "property": "surface energy and work function", "of": {"face": "(1 0 0)", "termination": "Hg, with Se at 0.08 Å beneath it as cut"}, "method": {"name": "r²SCAN+rVV10 on a slab", "program": "dft", "known_error": "In our r²SCAN tests, work functions were 0.2 eV too low on average and up to 0.7 (37 faces of 16 crystals), and five elements' mean surface energies within 21% of measurement; compounds' are untested."}, "notes": ["The surface stress is rough: in our test on one face of a metal, it went from 0.8 to 1.9 N/m with the mesh and the thickness.", "The cut breaks 5.8 Hg–Hg (2.90 Å) bonds per nm², besides 11.6 Ge–Se (3.17 Å) contacts, for the two new faces together.", "The slab is bare and stoichiometric. A learned potential (PET-OMat) chose its cut and starting positions, from which r²SCAN+rVV10 relaxed it. A reconstruction may have been missed, and no other thickness was tried.", "The values leave out spin–orbit coupling."], "caution": "Some of these results are doubtful; see the notes after them.", "structure": {"cell": {"a": 4.224, "b": 3.904, "c": 8.849, "beta": 89.88}, "sites": [["Hg", "2e", 0.2521, 0.25, 0.474], ["Ge", "2e", 0.1779, 0.25, 0.1488], ["Se", "2e", 0.232, 0.25, 0.8503]], "relaxed_in": "r²SCAN+rVV10", "starting_structure": "a calculated one from the Alexandria database", "slab": {"atoms": 24, "thickness_A": 16.9, "surface_cell": {"a": 3.9, "b": 8.85, "gamma": 90.0}}}, "values": {"surface_energy_J_per_m2": 0.37, "work_function_eV": 4.32, "tensile_surface_stress_averaged_over_directions_N_per_m": 0.8, "outer_atoms_move_out_from_slab_middle_A": {"Hg": 0.57}}, "ground_state": {"method": "r²SCAN+rVV10", "program": "dft", "energy_above_hull_meV_per_atom": 70, "magnetic_order": "none"}, "notes_on_the_results": {"notes": ["The atoms of so soft a crystal can stay where the learned potential left them, with forces under the limit, so the outer atoms' moves are unsure.", "The remaining notes are on the crystal's structure and ground state.", "The crystal's relaxation moved far from the starting structure."]}, "run_times": {"this_property": ["The learned potential PET-OMat, first guess at the structure, which DFT may not use (6 atoms): 8 s on 4 vCPUs (Intel Xeon).", "The learned potential PET-OMat, screening and relaxations of candidate slabs, 3 runs (at most 112 atoms): from 42 s (1 face) to 2.7 min (14 faces) on 16 vCPUs, summing to 4.4 min.", "r²SCAN+rVV10 relaxation in a fixed cell (12 atoms, 90 k-points, cell with vacuum, 5 steps): 1.9 min on 4 vCPUs (Intel Xeon 6975P-C).", "r²SCAN+rVV10 relaxation in a fixed cell (24 atoms, 50 k-points, cell with vacuum, 17 steps): 8.2 min on 16 vCPUs (AMD EPYC).", "r²SCAN+rVV10 single point, 3 runs: from 37 s (6 atoms, 1,456 k-points) to 2.0 min (12 atoms, 182 k-points, cell with vacuum) on 4 vCPUs, summing to 3.5 min.", "r²SCAN+rVV10 single point (24 atoms, 98 k-points, cell with vacuum): 69 s on 16 vCPUs (AMD EPYC).", "r²SCAN+rVV10 single point (12 atoms, 784 k-points): 4 s on one H100 GPU.", "r²SCAN+rVV10 relaxation in a fixed cell, 3 runs (cell with vacuum): from 37 s (12 atoms, 90 k-points, 8 steps) to 85 s (24 atoms, 50 k-points, 15 steps) on 16 vCPUs, summing to 3.2 min.", "r²SCAN+rVV10 single point, 4 runs: from 15 s (6 atoms, 1,428 k-points) to 78 s (30 atoms, 84 k-points, cell with vacuum) on 16 vCPUs (Intel Xeon), summing to 2.8 min.", "Together these used 5.6 vCPU-hours and 4 s of an H100.", "These runs were for 5 cuts of its faces together."]}}